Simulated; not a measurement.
{"formula": "EuRu2Si2", "space_group": "I4/mmm", "property": "surface energy and work function", "of": {"face": "(0 0 1)", "termination": "half a plane of Eu, with Si at 1.37 Å beneath it as cut"}, "method": {"name": "r²SCAN on a slab", "program": "dft", "known_error": "In our r²SCAN tests on four faces of Fe and Ni, work functions were 0.25 to 1.0 eV too low, and Fe's mean surface energy matched measurement; other magnets' are untested."}, "notes": ["The slab was started in the crystal's magnetic order, and no other was tried at the face.", "The surface stress is rough: in our test on one face of a metal, it went from 0.8 to 1.9 N/m with the mesh and the thickness.", "The moments are sizes, for each element's outermost atoms, however deep those lie. Each is within a sphere whose radius is about 0.4 of its atom's shortest bond, so a change in that bond at the face changes the value by that alone.", "The cut leaves half of one plane on each side, and a face that ends in a whole plane can have very different values.", "The cut breaks 22.6 Eu–Ru (3.23 Å) and 22.6 Eu–Si (3.28 Å) bonds per nm², for the two new faces together.", "The slab is bare and stoichiometric. A learned potential (PET-OMat) chose its cut and starting positions, from which r²SCAN relaxed it. A reconstruction may have been missed, and no other thickness was tried.", "The remaining notes are on the crystal's structure and ground state.", "r²SCAN puts Eu's filled 4f levels too high, which narrows the gap of a compound of divalent Eu or closes it, and its volume can be 5% too small. It also binds trivalent Eu too weakly, by about 0.6 eV for each Eu atom beyond its usual error, in our test against measurement.", "r²SCAN can choose the wrong magnetic order in a metal."], "values": {"surface_energy_J_per_m2": 1.31, "work_function_eV": 2.34, "tensile_surface_stress_averaged_over_directions_N_per_m": 0.0, "outer_atoms_move_out_from_slab_middle_A": {"Eu": -0.25}, "moment_within_spheres_of_topmost_atoms_μB": {"Eu": 6.84}, "their_moment_within_spheres_in_the_crystal_μB": {"Eu": 6.72}}, "structure": {"cell": {"a": 4.206, "c": 9.829}, "sites": [["Eu", "2a", 0, 0, 0], ["Ru", "4d", 0, 0.5, 0.25], ["Si", "4e", 0, 0, 0.3604]], "relaxed_in": "r²SCAN", "starting_structure": "a calculated one from the Materials Project", "slab": {"atoms": 30, "thickness_A": 14.7, "surface_cell": {"a": 4.21, "b": 8.41, "gamma": 90.0}}}, "ground_state": {"method": "r²SCAN", "program": "dft", "energy_above_hull_meV_per_atom": 0, "magnetic_order": "ferromagnetic"}, "notes_on_the_results": {"notes": ["Another cut of this face gives 1.36 J/m², as the mean of its two sides."]}, "run_times": {"this_property": ["The learned potential PET-OMat, first guess at the structure, which DFT may not use (5 atoms): 10 s on 4 vCPUs (AMD EPYC).", "The learned potential PET-OMat, screening and relaxations of candidate slabs, 3 runs (at most 96 atoms): from 25 s (1 face) to 89 s (12 faces) on 16 vCPUs, summing to 2.5 min.", "r²SCAN relaxation in a fixed cell, 5 runs (spin-polarised, cell with vacuum): from 47 s (15 atoms, 81 k-points, 5 steps) to 1.8 min (30 atoms, 36 k-points, 4 steps) on 16 vCPUs (Intel Xeon), summing to 7.0 min.", "r²SCAN single point, 8 runs (spin-polarised): from 17 s (5 atoms, 2,873 k-points) to 3.8 min (30 atoms, 78 k-points, cell with vacuum) on 16 vCPUs, summing to 14 min.", "r²SCAN single point, 2 runs (5 atoms, 2,366 k-points, spin-polarised): 1.8 to 3.3 min each on 4 vCPUs (Intel Xeon).", "Together these used 6.7 vCPU-hours.", "These runs were for 5 cuts of its faces together."]}}